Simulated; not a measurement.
{"material": "amorphous Al₀.₇Ta₀.₃O₁.₃₁N₀.₃₃ on GaN", "family": "amorphous insulators on GaN and silicon carbide", "design": {"channel": "GaN", "host": "Al", "guest": "Ta", "share": 0.3, "nitrogen": 0.2}, "what": "one cell of amorphous Al₀.₇Ta₀.₃O₁.₃₁N₀.₃₃", "formula": "Al31Ta13N14O58", "method": "Quenched from the melt with the learned potential PET-MAD, which also gave the vibrations, and relaxed with its cell in r²SCAN (our DFT code). The gap with vibrations is from one snapshot, so its difference from the gap at rest is noisy. A gap is at Γ. It passes over one filled level for every 20 anions, and up to as many empty ones that are spread over fewer than ten atoms. The optical permittivity is from r²SCAN in VASP.", "check_against_measurements": {"summary": "Barriers for holes were compared with 18 photoemission values from three groups, mostly of simple oxides on GaN. A change of insulator within one group's values was 0.63 eV off, against 1.03 eV for predicting no change, but among the metal oxides alone it was hardly better than predicting no change. Barriers for electrons failed the same check (1.6 eV off, no better than no change), and oxynitrides, the interface's own dipole and the other properties are unchecked.", "properties": {"barrier for holes": {"bar": "missed, with an error in a change of 0.63 eV, where 0.5 was allowed and predicting no change gives 1.03", "least_change_taken_as_resolved": "0.65 eV"}}, "failed": {"barrier for electrons": "an error in a change of 1.63 eV, against a bar of 0.50 and 1.60 for predicting no change"}}, "known_limit": "Against 12 measured cases on GaN and SiC, ten of this method's conduction edges were within about 0.8 eV, as often high as low. MgO's was about 3 eV too low, and that of an oxide of Al and Ti 1.5 eV too high. So a change in the barrier for electrons between insulators was no better than predicting none.", "caveats": ["By our own rule, a cell is partly crystallised if its cations' strongest Bragg peak is over half a perfect crystal's. Glassy ones have 0.15 to 0.4 of it, and some lie between.", "The hybrid's gaps of these glasses can miss those of real films by about 2 eV either way. Silica's is 9.9 eV against a measured 8.9 (Afanas'ev and Stesmans, 2000), and MgO's barriers on GaN are 2.3 eV for holes and 0.1 for electrons, against a measured 1.2 and 2.8 (Supardan and colleagues, 2019)."], "quench_ps": 14.7, "partly_crystallised": false, "gap_ev": {"r2scan": 3.733, "hse06": 4.657, "dielectric_dependent_pbe0": 5.709, "dielectric_dependent_pbe0_with_vibrations": 5.494}, "cations": {"Al": {"anions_around": 4.452, "median_bond_angstrom": 1.828}, "Ta": {"anions_around": 5.231, "median_bond_angstrom": 1.962}}, "largest_force_left_ev_angstrom": 0.033, "structure_from_learned_potential": {"lattice_angstrom": [[11.451, 0.0, 0.0], [0.0, 11.451, 0.0], [0.0, 0.0, 11.451]], "sites_fractional": [["N", 0.8713, 0.7955, 0.9503], ["Al", 0.1762, 0.7086, 0.4352], ["N", 0.7001, 0.6171, 0.8348], ["O", 0.9861, 0.2392, 0.6049], ["Al", 0.8993, 0.6696, 0.0513], ["O", 0.7951, 0.2201, 0.0598], ["Ta", 0.6584, 0.3225, 0.6142], ["Ta", 0.6215, 0.7581, 0.7883], ["Al", 0.6598, 0.5584, 0.985], ["O", 0.5324, 0.4162, 0.6489], ["O", 0.1615, 0.4044, 0.9615], ["Al", 0.8012, 0.4548, 0.8339], ["O", 0.9261, 0.0106, 0.1129], ["Ta", 0.4218, 0.4573, 0.1133], ["O", 0.8905, 0.5986, 0.3071], ["Ta", 0.1423, 0.7032, 0.1156], ["Al", 0.4212, 0.5649, 0.4248], ["Al", 0.3817, 0.4029, 0.6213], ["N", 0.4186, 0.0687, 0.7619], ["Ta", 0.2801, 0.4773, 0.8353], ["N", 0.1814, 0.6973, 0.2723], ["N", 0.5422, 0.3525, 0.1236], ["O", 0.1894, 0.1336, 0.6707], ["O", 0.3391, 0.6976, 0.4271], ["O", 0.6381, 0.9805, 0.294], ["Ta", 0.0539, 0.83, 0.6042], ["O", 0.3955, 0.2432, 0.5822], ["O", 0.7775, 0.8136, 0.7428], ["Al", 0.865, 0.7364, 0.3995], ["O", 0.1612, 0.8613, 0.471], ["O", 0.4249, 0.2743, 0.343], ["Al", 0.2772, 0.8447, 0.9462], ["N", 0.3911, 0.5246, 0.2694], ["O", 0.9019, 0.5782, 0.9006], ["O", 0.3906, 0.4501, 0.9486], ["O", 0.4073, 0.9235, 0.0056], ["O", 0.1902, 0.6895, 0.6075], ["Al", 0.9493, 0.3639, 0.6804], ["Ta", 0.9725, 0.9164, 0.9807], ["N", 0.8628, 0.1231, 0.3243], ["O", 0.6732, 0.4694, 0.2855], ["Al", 0.3256, 0.1945, 0.7079], ["Al", 0.8602, 0.7066, 0.8171], ["O", 0.9226, 0.9251, 0.5912], ["Al", 0.031, 0.4894, 0.928], ["Al", 0.1728, 0.9866, 0.3822], ["Ta", 0.7, 0.1097, 0.3707], ["O", 0.351, 0.5654, 0.7121], ["O", 0.9073, 0.8875, 0.3602], ["O", 0.948, 0.3826, 0.8433], ["O", 0.125, 0.8409, 0.9934], ["Al", 0.913, 0.0194, 0.4509], ["O", 0.6203, 0.9279, 0.679], ["O", 0.0361, 0.4737, 0.6251], ["Al", 0.5509, 0.0633, 0.6607], ["Al", 0.3807, 0.1676, 0.4491], ["O", 0.9869, 0.717, 0.7171], ["O", 0.129, 0.1826, 0.9016], ["O", 0.564, 0.5827, 0.4618], ["O", 0.5392, 0.832, 0.4417], ["Al", 0.6517, 0.2732, 0.0264], ["Al", 0.1108, 0.189, 0.5424], ["O", 0.3211, 0.0242, 0.4073], ["Al", 0.9939, 0.4977, 0.24], ["Al", 0.7612, 0.8985, 0.6098], ["N", 0.6557, 0.2684, 0.4479], ["N", 0.3006, 0.7077, 0.0491], ["O", 0.6375, 0.1832, 0.6944], ["O", 0.6973, 0.4084, 0.946], ["O", 0.5042, 0.0646, 0.5081], ["O", 0.3303, 0.1731, 0.0174], ["Ta", 0.4287, 0.0714, 0.9388], ["O", 0.5226, 0.7129, 0.6592], ["Al", 0.5953, 0.8322, 0.2945], ["Al", 0.4653, 0.7449, 0.0569], ["N", 0.4757, 0.7785, 0.2105], ["O", 0.7638, 0.6059, 0.0948], ["O", 0.1486, 0.9242, 0.6993], ["O", 0.0632, 0.066, 0.461], ["O", 0.1314, 0.568, 0.8288], ["Al", 0.9796, 0.9172, 0.2287], ["O", 0.7613, 0.0246, 0.509], ["Al", 0.4282, 0.9294, 0.4797], ["Al", 0.3509, 0.7178, 0.6671], ["O", 0.9865, 0.0052, 0.8473], ["Al", 0.6037, 0.7139, 0.5182], ["N", 0.7889, 0.3984, 0.6819], ["Al", 0.0855, 0.5974, 0.6832], ["O", 0.5271, 0.5918, 0.0558], ["O", 0.9775, 0.7842, 0.1478], ["O", 0.0086, 0.711, 0.478], ["O", 0.7547, 0.7623, 0.5226], ["Al", 0.7447, 0.5958, 0.2488], ["O", 0.3244, 0.7944, 0.8039], ["O", 0.567, 0.1519, 0.9687], ["Al", 0.307, 0.9365, 0.7341], ["O", 0.7207, 0.7372, 0.3028], ["O", 0.2194, 0.2392, 0.4334], ["O", 0.3625, 0.8704, 0.6045], ["N", 0.0326, 0.5676, 0.0866], ["Ta", 0.584, 0.3356, 0.3018], ["O", 0.9149, 0.3644, 0.2188], ["N", 0.3213, 0.4569, 0.4845], ["Al", 0.3492, 0.6966, 0.2596], ["O", 0.0672, 0.2096, 0.1345], ["O", 0.1211, 0.9628, 0.2458], ["Al", 0.1225, 0.0629, 0.8013], ["O", 0.2813, 0.353, 0.1574], ["O", 0.2471, 0.9921, 0.8745], ["O", 0.1197, 0.4519, 0.3185], ["Ta", 0.9034, 0.2078, 0.1784], ["O", 0.6542, 0.2036, 0.2326], ["Ta", 0.2653, 0.3853, 0.3445], ["Ta", 0.1854, 0.2566, 0.0324], ["O", 0.552, 0.7846, 0.9294], ["N", 0.2945, 0.3425, 0.7515]]}, "structure_after_r2scan": {"lattice_angstrom": [[11.267, -0.212, 0.232], [-0.212, 11.459, -0.039], [0.232, -0.039, 11.583]], "sites_fractional": [["N", 0.8686, 0.7912, 0.9555], ["Al", 0.1725, 0.7065, 0.4321], ["N", 0.6986, 0.6191, 0.8339], ["O", 0.9824, 0.2374, 0.6011], ["Al", 0.8979, 0.6678, 0.0519], ["O", 0.797, 0.2203, 0.0486], ["Ta", 0.6595, 0.3302, 0.6107], ["Ta", 0.6195, 0.7576, 0.7884], ["Al", 0.6618, 0.5567, 0.9838], ["O", 0.5325, 0.4211, 0.6483], ["O", 0.1543, 0.4033, 0.9644], ["Al", 0.8025, 0.4576, 0.8259], ["O", 0.9206, 0.0079, 0.119], ["Ta", 0.4257, 0.4438, 0.1147], ["O", 0.8868, 0.5994, 0.3095], ["Ta", 0.1392, 0.7052, 0.1166], ["Al", 0.4186, 0.5639, 0.4177], ["Al", 0.3801, 0.4091, 0.6187], ["N", 0.4188, 0.0738, 0.7548], ["Ta", 0.2821, 0.4758, 0.8402], ["N", 0.1775, 0.6967, 0.2698], ["N", 0.5511, 0.3436, 0.1256], ["O", 0.1857, 0.1372, 0.6728], ["O", 0.3344, 0.6926, 0.4199], ["O", 0.6342, 0.9842, 0.2959], ["Ta", 0.0556, 0.8284, 0.6045], ["O", 0.3965, 0.2466, 0.5774], ["O", 0.7802, 0.8168, 0.7486], ["Al", 0.8662, 0.7354, 0.4036], ["O", 0.1665, 0.8593, 0.4688], ["O", 0.4331, 0.2749, 0.3382], ["Al", 0.2791, 0.8467, 0.9452], ["N", 0.3843, 0.522, 0.2642], ["O", 0.8992, 0.5778, 0.904], ["O", 0.3866, 0.4413, 0.9544], ["O", 0.4044, 0.9338, 0.0026], ["O", 0.1928, 0.6931, 0.6091], ["Al", 0.9521, 0.3646, 0.6742], ["Ta", 0.9708, 0.9147, 0.9866], ["N", 0.8676, 0.1175, 0.3325], ["O", 0.6645, 0.4752, 0.2922], ["Al", 0.3271, 0.1969, 0.7048], ["Al", 0.8578, 0.7071, 0.8208], ["O", 0.9263, 0.9236, 0.5936], ["Al", 0.0263, 0.4879, 0.9285], ["Al", 0.1789, 0.9849, 0.381], ["Ta", 0.7003, 0.105, 0.3843], ["O", 0.3488, 0.5667, 0.712], ["O", 0.9131, 0.8846, 0.3647], ["O", 0.9464, 0.3852, 0.8347], ["O", 0.1255, 0.8436, 0.9963], ["Al", 0.9174, 0.0181, 0.4519], ["O", 0.623, 0.9299, 0.6861], ["O", 0.0499, 0.4723, 0.622], ["Al", 0.559, 0.0652, 0.6608], ["Al", 0.3805, 0.1743, 0.4457], ["O", 0.9864, 0.7114, 0.7177], ["O", 0.1212, 0.1793, 0.905], ["O", 0.5586, 0.5867, 0.4616], ["O", 0.5378, 0.8314, 0.4399], ["Al", 0.6563, 0.2734, 0.0151], ["Al", 0.1114, 0.186, 0.5452], ["O", 0.3299, 0.0266, 0.4092], ["Al", 0.988, 0.4955, 0.2423], ["Al", 0.7651, 0.8977, 0.6159], ["N", 0.6587, 0.27, 0.4479], ["N", 0.2988, 0.7096, 0.042], ["O", 0.643, 0.1909, 0.6908], ["O", 0.6971, 0.4095, 0.9391], ["O", 0.5196, 0.0658, 0.5091], ["O", 0.3248, 0.1787, 0.0131], ["Ta", 0.4227, 0.0777, 0.9317], ["O", 0.5223, 0.7147, 0.6597], ["Al", 0.5951, 0.8328, 0.2924], ["Al", 0.4655, 0.7364, 0.057], ["N", 0.4772, 0.7756, 0.2067], ["O", 0.7587, 0.6033, 0.0985], ["O", 0.1498, 0.9247, 0.6986], ["O", 0.0701, 0.0612, 0.4647], ["O", 0.1332, 0.5663, 0.8309], ["Al", 0.9809, 0.9206, 0.2305], ["O", 0.7649, 0.0209, 0.514], ["Al", 0.4338, 0.9343, 0.4805], ["Al", 0.3502, 0.7202, 0.6682], ["O", 0.9832, 0.9975, 0.8513], ["Al", 0.6011, 0.7178, 0.5167], ["N", 0.7928, 0.4081, 0.6741], ["Al", 0.0911, 0.5961, 0.6879], ["O", 0.5242, 0.586, 0.0527], ["O", 0.9746, 0.7859, 0.1492], ["O", 0.0079, 0.7077, 0.4798], ["O", 0.754, 0.763, 0.5268], ["Al", 0.7412, 0.6008, 0.2513], ["O", 0.3245, 0.7985, 0.8026], ["O", 0.5671, 0.1565, 0.9559], ["Al", 0.3083, 0.9383, 0.7328], ["O", 0.7206, 0.7411, 0.306], ["O", 0.2213, 0.2365, 0.4312], ["O", 0.3666, 0.872, 0.6044], ["N", 0.027, 0.5662, 0.088], ["Ta", 0.5976, 0.3279, 0.2991], ["O", 0.9022, 0.3629, 0.2228], ["N", 0.3191, 0.4529, 0.4817], ["Al", 0.3463, 0.6921, 0.2589], ["O", 0.0542, 0.2114, 0.1375], ["O", 0.1271, 0.9645, 0.2462], ["Al", 0.1204, 0.0614, 0.8029], ["O", 0.278, 0.3445, 0.1617], ["O", 0.246, 0.9951, 0.8721], ["O", 0.1126, 0.4496, 0.32], ["Ta", 0.8841, 0.2058, 0.1821], ["O", 0.6895, 0.2043, 0.2387], ["Ta", 0.2587, 0.3849, 0.3427], ["Ta", 0.1761, 0.2555, 0.0324], ["O", 0.5489, 0.7853, 0.9297], ["N", 0.2959, 0.3437, 0.7531]]}, "run_times": ["r²SCAN and HSE06 on the channel's crystal in our DFT code (4 atoms): 11 s on 16 vCPUs (Intel Xeon).", "melt, quench and vibrations of the glass with PET-MAD, 6 runs (116 atoms): 1,038 to 3,293 s each on 4 vCPUs (AMD EPYC, Intel Xeon).", "r²SCAN relaxation of the glass in our DFT code, 6 runs (116 atoms): 190 to 523 s each on 16 vCPUs (Intel Xeon).", "levels of the glass in our DFT code, once with HSE06 and twice with dielectric-dependent PBE0, 6 runs (116 atoms): 250 to 415 s each on 16 vCPUs (Intel Xeon).", "melt and quench of the insulator on the channel with PET-MAD, 10 runs (300 atoms): 1,375 to 2,218 s each on 16 vCPUs (AMD EPYC).", "r²SCAN relaxation of the stack in our DFT code, 10 runs (390 atoms): 388 to 850 s each on 16 vCPUs (Intel Xeon)."]}